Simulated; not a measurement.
{"formula": "La4Cu2O", "space_group": "I4/mmm", "property": "orbital make-up of the electronic states", "method": {"name": "r²SCAN, with Löwdin's projections of the states", "program": "our DFT code", "known_error": "In our tests on 61 crystals, our DFT code and VASP agreed within 0.05 eV on a centre and 1 point on a share nine times in ten, but another choice of orbitals often changes a share by 10 to 60% of itself, and typically moves a centre by 0.1 eV, or by 0.3 for an early metal's d and 0.7 for a metal's p."}, "notes": ["Our DFT code projects the states on free atoms' orbitals, made orthogonal by Löwdin's method, and our own script averages over energy, so counts and shares are approximate.", "A shell's centre is the mean energy of the middle 80% of its filled states, over all its element's atoms, and its marks are the means around their 10% and 90% points. Its count includes its share of the bonds, so a formally empty shell has one too.", "What a shell has below the lowest energy that is counted, as in the 2s bands of N, O and F, is left out, so its count can be short.", "Energies are from the Fermi level, and states are counted down to −12 eV. A shell may have gaps between its marks, so its centre is a mean and needn't be a level. Weight in a distant band can pull a mark far out, and the centre too.", "Densities of states are of both spins, and are converged to about 5%, except beside narrow peaks and in dips. Those at the Fermi level are averaged over about 0.1 eV, so beside a steep edge they take in its tail.", "The rest of the states lies in shells that aren't named, such as most elements' outer s, or in no orbital, as between the atoms. Most metals' empty p shells aren't projected on, so their neighbours' counts and shares take in part of that weight.", "The d shell of La is wide enough to take in part of the neighbours' states, so its weight in the filled states and at the Fermi level can be too high.", "The f shell of La is empty in the free atom, so its count is mixed in from other states, and its weight in the filled states and at the Fermi level depends much on the projection."], "values": {"filled_shells": {"La 5d": {"electrons_per_atom": 2.2, "centre_eV": -1.44, "lower_mark_eV": -4.5, "upper_mark_eV": -0.2}, "La 4f": {"electrons_per_atom": 0.1, "centre_eV": -2.03, "lower_mark_eV": -4.9, "upper_mark_eV": -0.2}, "Cu 3d": {"electrons_per_atom": 9.6, "centre_eV": -3.11, "lower_mark_eV": -3.4, "upper_mark_eV": -2.9}, "O 2p": {"electrons_per_atom": 4.7, "centre_eV": -5.07, "lower_mark_eV": -5.7, "upper_mark_eV": -4.1}}, "states_at_the_fermi_level_per_eV_per_atom": 0.88, "mean_states_per_eV_per_atom_in_ranges_from_the_fermi_level": {"−1.5 to 0 eV": 0.76, "−0.3 to 0 eV": 0.94, "0 to 0.3 eV": 0.64, "0 to 1.5 eV": 0.86}, "shares_at_the_fermi_level_percent": {"La 5d": 75, "La 4f": 6, "Cu 3d": 5, "O 2p": 1, "the rest": 14}, "states_at_the_fermi_level_per_eV_per_atom_of_its_element": {"La 5d": 1.16, "La 4f": 0.089, "Cu 3d": 0.14, "O 2p": 0.04}}, "structure": {"cell": {"a": 4.993, "c": 14.35}, "sites": [["La", "4c", 0, 0.5, 0], ["La", "4e", 0, 0, 0.1901], ["Cu", "4e", 0, 0, 0.3815], ["O", "2a", 0, 0, 0]], "relaxed_in": "r²SCAN", "starting_structure": "a calculated one from the Alexandria database"}, "ground_state": {"method": "r²SCAN", "program": "our DFT code", "energy_above_hull_meV_per_atom": 45, "magnetic_order": "none"}, "notes_on_the_results": {"notes": ["Within 1.5 eV of the Fermi level the density of states, per eV and atom and averaged over about 0.1 eV, is highest (2.20) at the upper end of that range. Within 1.5 eV of the Fermi level it is lowest (0.13) at the lower end of that range."]}, "run_times": {"this_property": ["Our DFT code, r²SCAN single point with density of states (7 atoms, 8×8×8 k-mesh, 14×14×14 k-mesh for the density of states): 16 s on 16 vCPUs (AMD EPYC)."]}}